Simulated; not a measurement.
{"formula": "LaNi", "space_group": "Cmcm", "property": "Raman spectrum", "method": {"name": "harmonic modes at Γ, from force constants by perturbation theory in r²SCAN", "program": "The DFT code, with our own scripts for the modes and their symmetries", "known_error": "In our tests on 8 metals, half of 23 measured Raman lines were met within 2.1%, but three were 13 to 15% off."}, "notes": ["The lines' areas aren't calculated.", "The k-points can move a metal's low modes far: in our tests a denser mesh raised one by half in one metal, and made a large imaginary one real in another."], "caution": "Some of these results are doubtful; see the notes after them.", "values": {"lines_allowed_by_symmetry": 6, "strongest_line_cm-1": null, "strongest_line_percent_of_area": null, "strongest_line_efficiency_1e-9_per_cm_per_sr": null, "total_efficiency_1e-9_per_cm_per_sr": null, "lines": [{"frequency_cm-1": 69, "symmetry": "B1g", "kinetic_energy_and_motion": "La 92%"}, {"frequency_cm-1": 85, "symmetry": "B3g", "kinetic_energy_and_motion": "La 82%, Ni 18%"}, {"frequency_cm-1": 92, "symmetry": "Ag", "kinetic_energy_and_motion": "Ni 92%"}, {"frequency_cm-1": 113, "symmetry": "B1g", "kinetic_energy_and_motion": "Ni 92%"}, {"frequency_cm-1": 118, "symmetry": "B3g", "kinetic_energy_and_motion": "Ni 82%, La 18%"}, {"frequency_cm-1": 123, "symmetry": "Ag", "kinetic_energy_and_motion": "La 92%"}], "optical_modes_by_where_symmetry_allows_them": {"Raman": "2Ag + 2B1g + 2B3g", "infrared": "B1u + B2u + B3u"}}, "structure": {"cell": {"a": 3.82, "b": 11.038, "c": 4.315}, "sites": [["La", "4c", 0, 0.1327, 0.25], ["Ni", "4c", 0, 0.4273, 0.25]], "relaxed_in": "r²SCAN", "starting_structure": "a calculated one from the Materials Project"}, "ground_state": {"method": "r²SCAN", "program": "dft", "energy_above_hull_meV_per_atom": 0, "magnetic_order": "none"}, "notes_on_the_results": {"notes": ["In r²SCAN the crystal has no gap, so any laser would be in resonance.", "A separate calculation of its harmonic spectrum, by frozen waves, found no imaginary mode at its own wavevectors."]}, "run_times": {"this_property": ["r²SCAN DFPT Γ-point phonons with their ground state (4 atoms, 2,160 k-points): 6.3 min on 16 vCPUs (AMD EPYC)."]}}